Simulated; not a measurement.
{"material": "amorphous Sb₂₄As₅Te₄₅.₄S₂₅.₆", "family": "chalcogenide glasses", "design": {"Ge": 0, "As": 5, "Sb": 24, "Si": 0, "Ga": 0, "chalcogens": {"Te": 64, "S": 36}}, "nominal_atomic_percent": {"Sb": 24, "As": 5, "Te": 45.44, "S": 25.56}, "method": "One small cell of this glass, which a learned potential quenched from the melt. r²SCAN-D3 in the DFT code relaxed the atoms without spin, in a cell whose volume the potential had set, and HSE06 was run on the result. A gap lies between a cell's highest filled and lowest empty levels at Γ. The gap without tail states leaves about four orbitals per hundred atoms out of each band. The formation energy is from the elements' crystals, with no correction. The quench is many orders of magnitude faster than any real melt's, and the glass has no hydrogen or pores, so a deposited film may be denser or lighter. This composition may crystallise or unmix when it is really melted. In tests r²SCAN-D3 lowered the potential's resting cells by 20 to 75 meV/atom, so the potential's structures are approximate. No glass with Sb and without Ge was compared with measurements. In such selenides this potential has given Sb four Se at 2.72 Å, where measured Ge–Ga–Sb–Se glasses have three at 2.58 Å, so this network may be its artefact.", "check_against_measurements": "None of these values has been checked against measurements.", "atoms_in_the_cell": {"As": 4, "S": 21, "Sb": 20, "Te": 37}, "shows_crystalline_order": false, "formation_energy_ev_per_atom": -0.031, "r2scan_gap_ev": 0.29, "r2scan_gap_without_tail_states_ev": 1.114, "hse06_gap_ev": 0.414, "hse06_gap_without_tail_states_ev": 1.423, "relaxation": {"converged": true, "steps": 19, "energy_change_ev": -3.518, "largest_force_left_ev_per_angstrom": 0.049}, "structure_from_the_learned_potential": {"cubic_cell_side_angstrom": 13.758, "positions_angstrom": {"As": [[1.759, 3.269, 11.998], [12.912, 1.194, 8.823], [0.001, 8.176, 0.544], [3.995, 13.747, 10.5]], "S": [[3.078, 13.111, 12.474], [2.98, 4.375, 10.512], [8.606, 6.647, 10.714], [11.345, 11.258, 12.05], [10.864, 7.847, 3.733], [7.068, 10.286, 3.599], [3.031, 12.219, 9.101], [6.776, 0.827, 4.538], [12.665, 4.872, 2.32], [13.733, 9.572, 2.312], [7.684, 7.211, 4.899], [7.344, 11.668, 0.421], [1.158, 1.501, 9.842], [2.538, 7.567, 8.842], [9.404, 10.151, 9.432], [10.457, 5.103, 13.405], [0.083, 12.66, 0.327], [11.514, 8.112, 11.698], [1.78, 7.035, 1.256], [9.881, 10.659, 5.915], [0.213, 4.842, 12.465]], "Sb": [[9.106, 8.825, 11.74], [13.395, 3.0, 3.757], [6.312, 9.605, 1.318], [11.436, 12.992, 0.038], [0.866, 12.27, 11.784], [7.027, 5.647, 0.473], [10.369, 12.438, 10.12], [2.071, 8.557, 3.237], [12.363, 3.632, 0.199], [9.81, 5.968, 4.956], [3.103, 3.915, 1.831], [10.925, 5.809, 11.102], [4.454, 9.119, 8.795], [8.142, 12.273, 2.67], [6.306, 5.113, 4.583], [1.367, 12.888, 3.762], [8.438, 9.166, 7.242], [2.177, 3.315, 8.391], [3.658, 13.26, 6.923], [11.803, 9.111, 5.617]], "Te": [[4.241, 12.918, 3.15], [11.877, 3.469, 6.546], [2.13, 4.547, 4.744], [0.581, 8.268, 10.124], [13.359, 5.095, 8.172], [11.913, 12.792, 4.056], [10.975, 1.339, 2.853], [6.17, 6.81, 8.52], [6.384, 11.646, 6.974], [6.35, 12.609, 10.976], [1.663, 9.492, 12.418], [4.804, 3.03, 13.325], [5.034, 6.512, 2.308], [11.533, 1.609, 11.128], [10.711, 10.973, 2.069], [9.647, 3.009, 9.357], [4.77, 1.924, 8.009], [4.502, 2.55, 3.952], [6.54, 1.613, 1.204], [1.668, 10.682, 5.821], [1.105, 0.816, 6.006], [10.739, 7.273, 7.586], [5.677, 9.242, 11.804], [8.745, 7.912, 0.979], [3.427, 10.848, 1.431], [8.641, 1.61, 5.7], [4.33, 5.918, 6.607], [7.77, 3.95, 7.007], [8.658, 1.558, 13.109], [12.737, 12.307, 8.571], [0.673, 6.923, 5.232], [7.441, 3.025, 11.099], [4.225, 9.56, 5.793], [1.267, 1.699, 1.624], [8.596, 4.191, 2.768], [7.499, 13.621, 8.632], [4.967, 6.661, 12.243]]}}, "structure_relaxed_by_dft": {"cubic_cell_side_angstrom": 13.758, "positions_angstrom": {"As": [[1.829, 3.007, 11.896], [12.702, 1.429, 8.819], [0.188, 8.045, 0.624], [3.519, 13.717, 10.409]], "S": [[2.56, 13.216, 12.392], [2.839, 4.258, 10.31], [8.772, 6.648, 11.032], [10.89, 11.588, 11.986], [11.006, 8.131, 3.879], [7.029, 10.319, 3.603], [2.798, 11.985, 9.079], [7.382, 0.371, 5.199], [12.784, 4.836, 2.501], [0.214, 9.389, 2.395], [7.566, 7.217, 4.893], [7.221, 11.484, 0.279], [1.145, 1.191, 9.162], [2.907, 7.544, 9.366], [8.605, 10.754, 9.46], [10.936, 5.542, 13.658], [13.551, 12.216, 0.308], [11.615, 8.524, 11.633], [2.045, 6.968, 1.15], [9.785, 10.948, 5.953], [0.618, 4.721, 12.802]], "Sb": [[9.082, 8.947, 11.942], [13.471, 2.984, 3.968], [6.071, 9.477, 1.152], [11.325, 13.177, 0.03], [0.494, 12.07, 11.727], [7.368, 5.599, 0.218], [9.997, 12.977, 10.137], [2.373, 8.435, 3.194], [12.487, 3.684, 0.328], [9.856, 6.316, 5.093], [3.089, 3.724, 1.832], [11.194, 6.147, 11.29], [4.7, 9.169, 9.035], [7.682, 12.433, 2.521], [6.413, 5.03, 4.731], [1.484, 12.972, 3.215], [8.323, 9.569, 7.342], [2.076, 3.293, 8.171], [3.363, 12.944, 6.835], [11.746, 9.45, 5.781]], "Te": [[4.361, 13.216, 2.748], [11.888, 3.98, 6.398], [2.068, 4.552, 4.806], [0.733, 8.431, 9.974], [13.479, 4.814, 8.46], [12.1, 12.624, 3.918], [10.663, 1.443, 3.192], [6.251, 6.766, 8.64], [6.273, 11.583, 5.923], [5.923, 12.817, 11.071], [1.701, 9.504, 12.359], [4.273, 2.903, 13.105], [5.295, 6.017, 2.239], [11.834, 1.486, 11.336], [10.486, 11.273, 2.117], [9.793, 3.268, 9.283], [4.818, 1.593, 7.705], [4.656, 2.3, 3.724], [6.905, 2.087, 1.472], [1.999, 10.297, 5.82], [1.034, 0.459, 5.736], [10.581, 7.558, 7.617], [5.838, 8.975, 11.972], [8.771, 7.954, 0.946], [3.438, 10.79, 1.327], [9.245, 1.609, 5.904], [4.468, 5.714, 6.786], [7.879, 3.853, 7.314], [8.722, 1.531, 13.064], [12.055, 12.687, 8.246], [0.908, 6.978, 5.338], [7.647, 3.056, 11.043], [4.509, 9.202, 6.031], [1.022, 1.562, 1.62], [8.811, 3.72, 2.691], [6.714, 13.457, 8.503], [5.113, 6.31, 12.393]]}}, "run_times": ["a learned potential's quench at 0.5 K/ps in LAMMPS, 4 melts to a run, 4 runs (399 to 401 atoms): 6,592 to 6,967 s each on 4 vCPUs (AMD EPYC).", "a learned potential's quench of 6 small cells in LAMMPS (82 atoms): 261 s on 4 vCPUs (AMD EPYC).", "r²SCAN-D3 relaxation, 6 runs (77 to 83 atoms): 145 to 732 s each on 16 vCPUs (AMD EPYC).", "r²SCAN-D3 single point, 6 runs (77 to 83 atoms): 9 to 30 s each on 16 vCPUs (AMD EPYC, Intel Xeon).", "HSE06 single point, 6 runs (77 to 83 atoms): 23 to 60 s each on 16 vCPUs (AMD EPYC, Intel Xeon)."]}